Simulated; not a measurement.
{"series": "CH3CHI*, on the clean faces of conductors", "what_changes": "the face", "about": "These values are gathered from the members' own records, and the series may have further members that aren't given here. A pair of members is compared in the methods that have both. The methods disagree on it if two put it in opposite orders, each by more than any stated margin, and it's otherwise too close to tell if one is within that margin. Signs are counted likewise. A percentage is null where the mean size is within the margin. Agreement between methods doesn't show that they're right.", "quantities": [{"quantity": "the energy of 2 CH4(g) + HI(g) → CH3CHI* + 2.5 H2(g), in eV", "methods_and_checks": ["Plane-wave PAW DFT. rev-vdW-DF2 made the structures and vibrations, from starts that learned potentials proposed, and r²SCAN+rVV10, optB88-vdW and RPBE are single points on those structures. optB88-vdW is close kin to rev-vdW-DF2, so their agreement shows little, and RPBE has no dispersion, so it binds large fragments too weakly. A star marks what is adsorbed. Each fragment is alone in its cell on a clean face, where a film that grows is crowded and rough. Energies are electronic, with no zero-point energy unless they say so. Against 9 binding energies of H, O and small molecules on Ru, Rh and Ir, derived from measurements, the mean absolute error was 0.33 eV (29% of the mean size) in rev-vdW-DF2, 0.49 (43%) in r²SCAN+rVV10, 0.33 (29%) in optB88-vdW and 0.29 (25%) in RPBE. In rev-vdW-DF2, all of them were too strong. RPBE's error is mostly that of NH₃ and two alkanes, which it binds too weakly or not at all. In rev-vdW-DF2, 7 differences between them of over 0.2 eV (0.61 on average) were 25% off, and 100% had the right sign. So rev-vdW-DF2 missed our pass mark (0.2 eV and 25%, with differences under 50% off and 85% right in sign). Trends between faces are barely tested. No measured case had a halogen, a precursor or a large ligand, or was on Mo or a compound."], "members": [{"member": "Cu(111)", "rev-vdW-DF2": 1.45, "r²SCAN+rVV10": 1.35, "optB88-vdW": 1.38, "RPBE": 2.67}, {"member": "Pt(111)", "rev-vdW-DF2": 0.21, "r²SCAN+rVV10": 0.08, "optB88-vdW": 0.24, "RPBE": 1.67}, {"member": "Rh(111)", "note": "In DFT 2 of its 3 starts didn't stay whole, and the lowest of those became CH3CH* + I*, so this minimum may be a high and short-lived one, whose energy is no guide to how strongly the face binds it.", "rev-vdW-DF2": 1.95, "r²SCAN+rVV10": 2.01, "optB88-vdW": 1.96, "RPBE": 3.27}, {"member": "Ru(0001)", "note": "In DFT 1 of its 3 starts didn't stay whole, and the lowest of those became CH3CH* + I*, so this minimum may be a high and short-lived one, whose energy is no guide to how strongly the face binds it.", "rev-vdW-DF2": 1.88, "r²SCAN+rVV10": 1.93, "optB88-vdW": 2.0, "RPBE": 3.33}], "agreement": {"margin": 0.05, "all methods but RPBE": {"on_each_member's_sign": {"agree": 4, "disagree": 0}, "on_each_pair's_order": {"agree": 5, "disagree": 0, "too_close_to_tell": 1}}, "all methods": {"on_each_member's_sign": {"agree": 4, "disagree": 0}, "on_each_pair's_order": {"agree": 5, "disagree": 1}}, "r²SCAN+rVV10 against rev-vdW-DF2": {"on_each_member's_sign": {"agree": 4, "disagree": 0}, "on_each_pair's_order": {"agree": 6, "disagree": 0}, "mean_difference": -0.03, "mean_absolute_difference_as_percent_of_the_mean_size": 6.2, "mean_absolute_difference_in_changes_between_members_as_percent_of_their_mean_size": 12.7}, "optB88-vdW against rev-vdW-DF2": {"on_each_member's_sign": {"agree": 4, "disagree": 0}, "on_each_pair's_order": {"agree": 5, "disagree": 0, "too_close_to_tell": 1}, "mean_difference": 0.0225, "mean_absolute_difference_as_percent_of_the_mean_size": 4.2, "mean_absolute_difference_in_changes_between_members_as_percent_of_their_mean_size": 10.4}, "RPBE against rev-vdW-DF2": {"on_each_member's_sign": {"agree": 4, "disagree": 0}, "on_each_pair's_order": {"agree": 5, "disagree": 1}, "mean_difference": 1.36, "mean_absolute_difference_as_percent_of_the_mean_size": 99.3, "mean_absolute_difference_in_changes_between_members_as_percent_of_their_mean_size": 15.0}}}]}